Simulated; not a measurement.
{"formula": "VMo2Cr3", "space_group": "Cmmm", "property": "relaxed structure and formation energy", "method": {"name": "r²SCAN", "program": "dft", "known_error": "On magnetic metals in our tests, it missed measured formation enthalpies by 0.08 eV per atom and volumes by 2% on average. Its competing phases and elements may have used any of our builds. Put on one zero, their energies agreed within 0.13 meV per atom in nine of ten, but about one magnetic run in fifty ended in another state."}, "notes": ["A learned potential took the relaxation's first steps, and DFT finished it. No distortion of lower symmetry was looked for, except any that an order of spins or orbitals brings, so the crystal may be unstable against one.", "The hull is built from a list of measured and predicted phases of these elements, in the same method. Most of those were relaxed by a learned potential and then loosely by DFT, which in a few left the potential's cell as it was.", "In our tests the cohesive energies of 22 transition metals missed by 0.4 eV per atom on average, and a compound carries its elements' errors in proportion.", "The states at the Fermi level are averaged over about 0.1 eV.", "A label such as Cr1 counts that element's sites, in the structure's order.", "The formation energy is relative to bcc V, bcc Mo and antiferromagnetic bcc Cr.", "Our list of phases has no other structure of this formula, so none was compared.", "r²SCAN puts the magnetic metals Cr, Fe and Co too low in energy beside many of their compounds, so one that has been made can seem unstable, most of all where that element is among its competing phases. In our tests, the formation energies of CoSb, Co₂P, Zr₂Co, HfCo₂, FeGe, FeSi and Cr₃Si lay about 0.1 to 0.2 eV per atom above measured ones, but those of Pt's alloys with Cr or Fe (CrPt₃, FePt, FePt₃ and Fe₃Pt) lay about as far below.", "r²SCAN can give a metal moments that are too large, or that the real one lacks, and can choose the wrong order."], "values": {"formation_energy_eV_per_atom": 0.088, "energy_above_hull_meV_per_atom": 153, "cohesive_energy_eV_per_atom": 4.31, "band_gap_eV": 0.0, "states_at_fermi_level_per_eV_per_atom": 0.39, "unenhanced_sommerfeld_coefficient_mJ_per_K2_per_mol_of_atoms": 0.92, "density_g_per_cm3": 8.26, "volume_Å3_per_atom": 13.36, "magnetic_order": "ferrimagnetic", "kind_of_order_is_decided_in_this_method": true, "net_moment_μB_per_formula_unit": 0.79, "dimensions_of_bonding": 3, "is_polar": false, "nearest_neighbours_Å": {"Mo–Cr": 2.57, "V–Cr": 2.58}, "neighbours": {"V": "8 Cr (4 at 2.58 and 4 at 2.59 Å), 4 Mo at 2.97 Å and 2 V at 2.99 Å", "Mo": "8 Cr (2 at 2.57, 4 at 2.59 and 2 at 2.62 Å), 2 V at 2.97 Å and 4 Mo (2 at 2.99 and 2 at 3.02 Å)", "Cr1": "4 Mo at 2.57 Å, 4 V at 2.59 Å and 6 Cr (4 at 2.98 and 2 at 2.99 Å)", "Cr2": "2 V at 2.58 Å, 6 Mo (4 at 2.59 and 2 at 2.62 Å) and 6 Cr (2 at 2.98, 2 at 2.99 and 2 at 3.01 Å)"}, "lowest_mixture_of_other_formulas": [{"formula": "VMo2", "space_group": "I4/mmm", "share_of_atoms": 0.5, "formation_energy_eV_per_atom": -0.131, "structure_is_from": "Alexandria"}, {"formula": "Cr", "share_of_atoms": 0.5}], "energy_above_that_mixture_meV_per_atom": 153}, "structure": {"cell": {"a": 4.231, "b": 12.666, "c": 2.992}, "sites": [["V", "2a", 0, 0, 0], ["Mo", "4i", 0, 0.3351, 0], ["Cr", "2c", 0.5, 0, 0.5], ["Cr", "4j", 0, 0.1657, 0.5]], "relaxed_in": "r²SCAN", "before_relaxation": {"source": "a calculated one from the Alexandria database", "space_group": "Cmmm", "cell": {"a": 4.235, "b": 12.653, "c": 2.989}, "sites": [["V", "2a", 0, 0, 0], ["Mo", "4i", 0, 0.335, 0], ["Cr", "2c", 0.5, 0, 0.5], ["Cr", "4j", 0, 0.1646, 0.5]]}}, "run_times": {"relaxation_and_ground_state": ["The learned potential PET-OMat, first guess at the structure, which DFT may not use (6 atoms): 8 s on 4 vCPUs (Intel Xeon).", "r²SCAN single point, 3 runs (6 atoms, spin-polarised): from 21 s (120 k-points) to 35 s (384 k-points, light settings) on 4 vCPUs (AMD EPYC), summing to 85 s.", "r²SCAN relaxation, 2 runs (6 atoms, spin-polarised): 13 s (384 k-points, 8 steps) and 16 s (486 k-points, 7 steps) on 16 vCPUs (AMD EPYC).", "r²SCAN single point, 43 runs: from 8 s (6 atoms, 384 k-points, light settings) to 34 s (6 atoms, 1,080 k-points, spin-polarised) on 4 vCPUs (AMD EPYC), summing to 13 min.", "r²SCAN single point, 4 runs (12 atoms, 192 k-points, spin-polarised, light settings): 11 to 17 s each on 16 vCPUs (AMD EPYC), summing to 52 s.", "r²SCAN single point with band energies (6 atoms, 1,080 k-points, bands at 432 k-points, spin-polarised): 15 s on 16 vCPUs (AMD EPYC).", "Together these used 85 vCPU-minutes."]}}